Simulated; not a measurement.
{"formula": "Ba2Ti4O9F2", "space_group": "C2/m", "property": "electronic permittivity and Born charges", "method": {"name": "HSE06 perturbation theory, with the ions held, on the structure from r²SCAN", "program": "dft", "known_error": "In our tests of HSE06 on 19 crystals without moments, the electronic permittivity was typically 2% from the measured one, and at worst 35% too low."}, "notes": ["The indices and the reflectance, at normal incidence, hold well below the gap and above the vibrations, and the polarisability is by Clausius and Mossotti's relation. A single permittivity is a mean over directions, and the single index and the reflectance follow from the mean electronic permittivity. The principal indices are listed lowest first, and the birefringence is their spread.", "Tensors have x along a and y in the plane of a and b, and a Born tensor is that of the atom at its site's listed position, with a row for each direction of the field. An element's sites are numbered in the structure's order.", "The structure's stability wasn't tested in HSE06.", "The remaining notes are on the crystal's structure and ground state.", "The gap in r²SCAN is typically 20 to 30% too narrow, by our tests."], "structure": {"cell": {"a": 14.779, "b": 3.906, "c": 10.372, "beta": 133.64}, "sites": [["Ba", "4i", 0.4267, 0, 0.1461], ["Ti", "4i", 0.1182, 0, 0.5467], ["Ti", "4i", 0.1665, 0, 0.2333], ["O", "2a", 0, 0, 0], ["O", "4i", 0.0618, 0, 0.6602], ["O", "4i", 0.1194, 0, 0.35], ["O", "4i", 0.3045, 0, 0.7565], ["O", "4i", 0.3536, 0, 0.4359], ["F", "4i", 0.2154, 0, 0.0759]], "relaxed_in": "r²SCAN", "starting_structure": "a guess, made by putting other elements into another crystal's structure, and relaxing or resizing it with learned potentials"}, "values": {"electronic_permittivity": 4.35, "refractive_index": 2.09, "principal_refractive_indices": [2.033, 2.097, 2.128], "birefringence": 0.095, "reflectance_below_the_gap": 0.124, "electronic_polarisability_Å3_per_formula_unit": 27.3, "electronic_permittivity_tensor": [[4.51, 0, 0.08], [0, 4.4, 0], [0.08, 0, 4.15]], "born_charges_e": [{"site": "Ba", "mean": 2.86, "tensor": [[2.72, 0, -0.03], [0, 2.88, 0], [-0.14, 0, 2.97]]}, {"site": "Ti1", "mean": 5.63, "tensor": [[6.74, 0, 0.08], [0, 5.97, 0], [0.04, 0, 4.19]]}, {"site": "Ti2", "mean": 5.42, "tensor": [[5.16, 0, 0.23], [0, 5.37, 0], [0.42, 0, 5.72]]}, {"site": "O1", "mean": -2.91, "tensor": [[-1.82, 0, -0.96], [0, -1.53, 0], [-1.59, 0, -5.38]]}, {"site": "O2", "mean": -2.56, "tensor": [[-4.09, 0, 0.12], [0, -1.48, 0], [0.18, 0, -2.1]]}, {"site": "O3", "mean": -2.62, "tensor": [[-3.92, 0, 1.71], [0, -1.43, 0], [1.72, 0, -2.52]]}, {"site": "O4", "mean": -2.84, "tensor": [[-1.99, 0, -0.97], [0, -4.4, 0], [-0.77, 0, -2.12]]}, {"site": "O5", "mean": -2.91, "tensor": [[-1.96, 0, -0.85], [0, -4.86, 0], [-0.78, 0, -1.9]]}, {"site": "F", "mean": -1.53, "tensor": [[-1.75, 0, 0.2], [0, -1.29, 0], [0.11, 0, -1.55]]}]}, "ground_state": {"method": "r²SCAN", "program": "dft", "energy_above_hull_meV_per_atom": 2, "magnetic_order": "none"}, "run_times": {"this_property": ["HSE06 single point (17 atoms, 12 k-points): 12 s on 16 vCPUs (Intel Xeon).", "HSE06 DFPT permittivity and Born charges with their ground state (17 atoms, 12 k-points, further k-points of its own for the field's response): 57 s on 16 vCPUs (AMD EPYC).", "Together these used 18 vCPU-minutes."]}}